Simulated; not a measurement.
{"formula": "C34H30N4S2", "space_group": "P-1", "property": "orbital make-up of the electronic states", "method": {"name": "r²SCAN+rVV10, with Löwdin's projections of the states", "program": "our DFT code", "known_error": "In our tests on 61 crystals, our DFT code and VASP agreed within 0.05 eV on a centre and 1 point on a share nine times in ten, but another choice of orbitals often changes a share by 10 to 60% of itself, and typically moves a centre by 0.1 eV, or by 0.3 for an early metal's d and 0.7 for a metal's p."}, "notes": ["Our DFT code projects the states on free atoms' orbitals, made orthogonal by Löwdin's method, and our own script averages over energy, so counts and shares are approximate.", "A shell's centre is the mean energy of the middle 80% of its filled states, over all its element's atoms, and its marks are the means around their 10% and 90% points. Its count includes its share of the bonds, so a formally empty shell has one too.", "What a shell has below the lowest energy that is counted, as in the 2s bands of N, O and F, is left out, so its count can be short.", "Energies are from the valence-band top, and states are counted down to −12 eV. A shell may have gaps between its marks, so its centre is a mean and needn't be a level. Weight in a distant band can pull a mark far out, and the centre too.", "The shares of the highest filled and the lowest empty state are means over any states that are degenerate with them. Those within 0.3 eV can differ, since a flatter band nearby can outweigh that state.", "The rest of the states lies in shells that aren't named, such as most elements' outer s, or in no orbital, as between the atoms."], "caution": "The crystal's structure or ground state is in some doubt; see the notes after the results.", "structure": {"cell": {"a": 4.51, "b": 9.098, "c": 16.825, "alpha": 74.85, "beta": 89.22, "gamma": 89.68}, "sites": [["C", "2i", 0.0061, 0.4064, 0.1612], ["C", "2i", 0.0625, 0.9309, 0.7851], ["C", "2i", 0.1024, 0.5519, 0.1196], ["C", "2i", 0.1316, 0.1429, 0.1499], ["C", "2i", 0.1573, 0.2988, 0.1252], ["C", "2i", 0.2044, 0.5927, 0.7754], ["C", "2i", 0.2651, 0.4478, 0.7698], ["C", "2i", 0.2738, 0.3658, 0.6379], ["C", "2i", 0.2925, 0.0415, 0.1144], ["C", "2i", 0.2826, 0.2627, 0.5124], ["C", "2i", 0.2764, 0.1599, 0.3865], ["C", "2i", 0.3127, 0.5446, 0.0549], ["C", "2i", 0.3481, 0.3883, 0.0578], ["C", "2i", 0.4533, 0.3967, 0.7085], ["C", "2i", 0.4656, 0.3068, 0.5778], ["C", "2i", 0.4673, 0.2075, 0.4494], ["C", "2i", 0.4644, 0.658, 0.9975], ["H", "2i", 0.102, 0.2818, 0.6638], ["H", "2i", 0.1123, 0.0747, 0.4168], ["H", "2i", 0.1258, 0.1731, 0.5428], ["H", "2i", 0.1459, 0.3599, 0.4803], ["H", "2i", 0.1585, 0.4702, 0.6054], ["H", "2i", 0.1528, 0.2571, 0.3494], ["H", "2i", 0.3093, 0.692, 0.7354], ["H", "2i", 0.4082, 0.1103, 0.3451], ["H", "2i", 0.3699, 0.6069, 0.4515], ["H", "2i", 0.3936, 0.888, 0.5184], ["H", "2i", 0.3782, 0.5162, 0.3158], ["H", "2i", 0.378, 0.7028, 0.5819], ["H", "2i", 0.4381, 0.7761, 0.998], ["H", "2i", 0.4093, 0.793, 0.388], ["H", "2i", 0.4281, 0.7078, 0.2611], ["N", "2i", 0.2219, 0.9953, 0.7333], ["N", "2i", 0.4171, 0.9511, 0.0893], ["S", "2i", 0.0643, 0.3126, 0.8432]], "relaxed_in": "r²SCAN+rVV10", "starting_structure": "a measured one from the Crystallography Open Database"}, "values": {"filled_shells": {"C 2p": {"electrons_per_atom": 2.7, "centre_eV": -5.29, "lower_mark_eV": -9.6, "upper_mark_eV": -2.3}, "H 1s": {"electrons_per_atom": 0.7, "centre_eV": -5.3, "lower_mark_eV": -9.9, "upper_mark_eV": -2.7}, "N 2p": {"electrons_per_atom": 3.5, "centre_eV": -4.38, "lower_mark_eV": -5.5, "upper_mark_eV": -2.9}, "S 3p": {"electrons_per_atom": 3.7, "centre_eV": -4.19, "lower_mark_eV": -8.4, "upper_mark_eV": -1.6}}, "shares_within_0.3_eV_of_the_valence_band_top_percent": {"C 2p": 96, "H 1s": 1, "N 2p": 1, "the rest": 1}, "shares_within_0.3_eV_of_the_conduction_band_bottom_percent": {"C 2p": 73, "N 2p": 20, "S 3p": 6, "the rest": 2}, "shares_of_the_highest_filled_state_percent": {"C 2p": 96, "N 2p": 1, "H 1s": 1, "the rest": 1}, "shares_of_the_lowest_empty_state_percent": {"C 2p": 73, "N 2p": 21, "S 3p": 5, "the rest": 2}}, "ground_state": {"method": "r²SCAN+rVV10", "program": "our DFT code", "energy_above_hull_meV_per_atom": 220, "magnetic_order": "none"}, "notes_on_the_results": {"notes": ["The remaining notes are on the crystal's structure and ground state.", "The crystal's relaxation moved far from the starting structure.", "Its volume ends 8% smaller than in the measured structure from which it began. The calculation leaves out thermal and zero-point expansion.", "In r²SCAN+rVV10, a gap as narrow as this crystal's is often half the real one, or less."]}, "run_times": {"this_property": ["Our DFT code, r²SCAN+rVV10 single point with density of states (70 atoms, 84 k-points, 336-point k-mesh for the density of states): 5.4 min on 16 vCPUs (Intel Xeon)."]}}